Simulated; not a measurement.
{"formula": "Sr3Pt4In2", "space_group": "C2/m", "property": "electric field gradients and quadrupole couplings", "method": {"name": "r²SCAN", "program": "dft", "known_error": "These runs use's own PAW data, which differ from the ground state's."}, "notes": ["The gradients are for atoms at rest. Vzz is the tensor's principal value of largest size. A coupling is the size of eQVzz/h, for the isotope's tabulated quadrupole moment Q (Stone, IAEA, INDC(NDS)-0833, 2021). A site's number counts its element's sites in the structure's order.", "Spin–orbit coupling is left out, which can move the gradients at and beside Pt and In. In our tests it moved some heavy elements' by next to nothing, and Bi's in Bi₂Se₃ by over half."], "caution": "Some of these results are doubtful; see the notes after them.", "structure": {"cell": {"a": 10.995, "b": 4.558, "c": 9.038, "beta": 99.98}, "sites": [["Sr", "2a", 0, 0, 0], ["Sr", "4i", 0.3777, 0, 0.617], ["Pt", "4i", 0.0866, 0, 0.6292], ["Pt", "4i", 0.2688, 0, 0.9135], ["In", "4i", 0.3162, 0, 0.2232]], "relaxed_in": "r²SCAN", "starting_structure": "a calculated one from the Alexandria database"}, "values": {"sites": {"Sr1": {"Vzz_1e21_V_per_m2": -8.85, "asymmetry": 0.47, "isotope": "87Sr", "quadrupole_coupling_size_MHz": 65.3, "highest_NQR_line_MHz": 10.7}, "Sr2": {"Vzz_1e21_V_per_m2": -6.19, "asymmetry": 0.56, "isotope": "87Sr", "quadrupole_coupling_size_MHz": 45.6, "highest_NQR_line_MHz": 7.41}, "Pt1": {"Vzz_1e21_V_per_m2": 27.7, "asymmetry": 0.88, "Vzz_axis": "at 89° to its shortest bond (to Pt)"}, "Pt2": {"Vzz_1e21_V_per_m2": 21.7, "asymmetry": 0.0, "Vzz_axis": "at 80° to its shortest bond (to In)"}, "In": {"Vzz_1e21_V_per_m2": 18.7, "asymmetry": 0.23, "isotope": "115In", "quadrupole_coupling_size_MHz": 350, "highest_NQR_line_MHz": 58.1}}}, "ground_state": {"method": "r²SCAN", "program": "dft", "energy_above_hull_meV_per_atom": 49, "magnetic_order": "none"}, "notes_on_the_results": {"notes": ["By Löwdin's projections in the DFT code, Pt1's d orbitals hold 9.14 electrons, and dxy + dx²−y² − (dxz + dyz)/2 − dz² is −0.11, with z along the axis of Vzz; Pt2's d orbitals hold 9.13 electrons, and dxy + dx²−y² − (dxz + dyz)/2 − dz² is −0.12, with z along the axis of Vzz. These counts move charge from anions to cations, so they compare only between sites with like neighbours, and to about 0.03 electron. A positive imbalance makes Vzz more positive, but uneven p orbitals, which aren't counted, often outweigh it.", "The gradient at Pt1 and Pt2 is what is left of large parts that cancel.", "At Sr1, Sr2 and In, a coarser mesh of k-points may change the gradient by up to a quarter, or by 0.04 × 10²¹ V/m² where it is small.", "We haven't compared a gradient at Pt1 and Pt2 with measurement, so the known error doesn't cover it.", "Where the asymmetry is near 1, Vzz's sign and axis say little."]}, "run_times": {"this_property": ["r²SCAN single point with electric field gradients (9 atoms, 1,920 k-points): 79 s on 16 vCPUs (Intel Xeon).", "r²SCAN single point with electric field gradients on a coarser k-mesh as a check (9 atoms, 960 k-points): 1.8 min on 4 vCPUs (Intel Xeon).", "r²SCAN single point (9 atoms, 450 k-points): 16 s on 16 vCPUs (AMD EPYC).", "Together these used 33 vCPU-minutes."]}}